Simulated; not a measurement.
{"formula": "CrCoB3", "space_group": "Cmcm", "property": "orbital make-up of the electronic states", "method": {"name": "r²SCAN, with Löwdin's projections of the states", "program": "our DFT code", "known_error": "In our tests on 61 crystals, our DFT code and VASP agreed within 0.05 eV on a centre and 1 point on a share nine times in ten, but another choice of orbitals often changes a share by 10 to 60% of itself, and typically moves a centre by 0.1 eV, or by 0.3 for an early metal's d and 0.7 for a metal's p."}, "notes": ["Our DFT code projects the states on free atoms' orbitals, made orthogonal by Löwdin's method, and our own script averages over energy, so counts and shares are approximate.", "A shell's centre is the mean energy of the middle 80% of its filled states, over all its element's atoms, and its marks are the means around their 10% and 90% points. Its count includes its share of the bonds, so a formally empty shell has one too.", "Energies are from the Fermi level, and states are counted down to −12 eV, or −17 for Cr 3d and B 2p. A shell may have gaps between its marks, so its centre is a mean and needn't be a level. Weight in a distant band can pull a mark far out, and the centre too.", "Densities of states are of both spins, and are converged to about 5%, except beside narrow peaks and in dips. Those at the Fermi level are averaged over about 0.1 eV, so beside a steep edge they take in its tail.", "The rest of the states lies in shells that aren't named, such as most elements' outer s, or in no orbital, as between the atoms. Most metals' empty p shells aren't projected on, so their neighbours' counts and shares take in part of that weight.", "The remaining notes are on the crystal's structure and ground state.", "r²SCAN puts the magnetic metals Cr, Fe and Co too low in energy beside many of their compounds, so one that has been made can seem unstable, most of all where that element is among its competing phases.", "r²SCAN can give a metal moments that are too large, or that the real one lacks, and can choose the wrong order."], "structure": {"cell": {"a": 2.961, "b": 17.346, "c": 2.988}, "sites": [["Cr", "4c", 0, 0.0739, 0.25], ["Co", "4c", 0, 0.7958, 0.25], ["B", "4c", 0, 0.3761, 0.25], ["B", "4c", 0, 0.4751, 0.25], ["B", "4c", 0, 0.6785, 0.25]], "relaxed_in": "r²SCAN", "starting_structure": "a calculated one, made by putting other elements into a structure from the Materials Project or the Crystallography Open Database and relaxing it with the learned potential PET-OMat"}, "values": {"filled_shells": {"Cr 3d": {"electrons_per_atom": 5.1, "centre_eV": -2.95, "lower_mark_eV": -7.7, "upper_mark_eV": -0.4}, "Co 3d": {"electrons_per_atom": 7.8, "centre_eV": -2.38, "lower_mark_eV": -5.2, "upper_mark_eV": -0.6}, "B 2p": {"electrons_per_atom": 2.6, "centre_eV": -5.92, "lower_mark_eV": -10.7, "upper_mark_eV": -2.6}}, "states_at_the_fermi_level_per_eV_per_atom": 0.36, "mean_states_per_eV_per_atom_in_ranges_from_the_fermi_level": {"−1.5 to 0 eV": 0.71, "−0.3 to 0 eV": 0.46, "0 to 0.3 eV": 0.32, "0 to 1.5 eV": 0.39}, "shares_at_the_fermi_level_percent": {"Cr 3d": 49, "Co 3d": 34, "B 2p": 15, "the rest": 3}, "states_at_the_fermi_level_per_eV_per_atom_of_its_element": {"Cr 3d": 0.87, "Co 3d": 0.6, "B 2p": 0.088}}, "ground_state": {"method": "r²SCAN", "program": "our DFT code", "energy_above_hull_meV_per_atom": 6, "magnetic_order": "antiferromagnetic"}, "notes_on_the_results": {"notes": ["Within 1.5 eV of the Fermi level the density of states, per eV and atom and averaged over about 0.1 eV, is highest (1.06) at −1.05 eV. It stays above half of that from −1.58 to −0.23 eV, which reaches beyond those 1.5 eV. Within 1.5 eV of the Fermi level it is lowest (0.23) at +0.70 eV."]}, "run_times": {"this_property": ["Our DFT code, r²SCAN single point with density of states (20 atoms, 288 k-points, 1,936-point k-mesh for the density of states, spin-polarised): 2.0 min on 16 vCPUs (AMD EPYC)."]}}